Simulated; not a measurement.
{"formula": "NiW3(PO4)6", "space_group": "P1", "property": "piezoelectric response", "method": {"name": "r²SCAN+U (U = 2.4 eV on Ni and 3 eV on W), from the Berry phases and stresses of strained cells, the Born charges and the vibrations at Γ, at 0 K, with those charges from Berry phases, and with the electronic permittivity in HSE06, in its magnetic order", "program": "dft", "known_error": "In our tests of r²SCAN on three crystals like wurtzite, d₃₃ was 2 to 20% from the measured one, and a soft crystal's coefficients, or those whose electrons' and atoms' parts largely cancel, can be much further off; none of those tests was on a magnet."}, "notes": ["Perturbation theory here doesn't take r²SCAN with spin, so the electronic permittivity, on which k² and g rest in part, is HSE06's. In our tests HSE06's electronic permittivity was 5% below the measured one in MnO, and 7 to 25% below PBEsol+U's in four oxides.", "The coefficients are the independent ones of one domain, in Voigt's notation, with x along a and y in the plane of a and b. e is for a held strain, and d for a free crystal. Both change sign in the inverted crystal.", "The values leave out spin–orbit coupling.", "The remaining notes are on the crystal's structure and ground state.", "The gap in r²SCAN+U may be too narrow, but a U on Mo or W can also open a gap in a crystal that is really a metal.", "The magnetic orders were compared without spin–orbit coupling, which is strong on W, and can change which is lowest.", "r²SCAN+U can choose the wrong magnetic order, or give one to a crystal that really has none.", "With a U, an order of the d orbitals can distort a crystal far more than it really does."], "caution": "The crystal's structure or ground state is in some doubt; see the notes after the results.", "structure": {"cell": {"a": 8.525, "b": 8.54, "c": 8.804, "alpha": 90.23, "beta": 118.53, "gamma": 119.93}, "sites": [["Ni", "1a", 0, 0, 0], ["W", "1a", 0.0025, 0.5053, 0.4963], ["W", "1a", 0.4221, 0.7126, 0.1411], ["W", "1a", 0.4276, 0.2123, 0.6481], ["P", "1a", 0.2086, 0.3844, 0.3141], ["P", "1a", 0.2123, 0.3237, 0.8211], ["P", "1a", 0.4906, 0.1113, 0.311], ["P", "1a", 0.4957, 0.8892, 0.8198], ["P", "1a", 0.9284, 0.8236, 0.3158], ["P", "1a", 0.9356, 0.6071, 0.8288], ["O", "1a", 0.0416, 0.2105, 0.1546], ["O", "1a", 0.0464, 0.1642, 0.8378], ["O", "1a", 0.0938, 0.4595, 0.3538], ["O", "1a", 0.1016, 0.5891, 0.9924], ["O", "1a", 0.1198, 0.3749, 0.6494], ["O", "1a", 0.1376, 0.989, 0.5017], ["O", "1a", 0.2818, 0.7511, 0.6348], ["O", "1a", 0.326, 0.1236, 0.1552], ["O", "1a", 0.3353, 0.3474, 0.4927], ["O", "1a", 0.3651, 0.281, 0.8062], ["O", "1a", 0.3735, 0.5112, 0.9881], ["O", "1a", 0.3869, 0.5544, 0.3025], ["O", "1a", 0.4496, 0.8606, 0.9699], ["O", "1a", 0.4559, 0.9115, 0.2783], ["O", "1a", 0.492, 0.1414, 0.488], ["O", "1a", 0.5277, 0.0861, 0.8005], ["O", "1a", 0.6751, 0.8813, 0.8463], ["O", "1a", 0.7102, 0.4386, 0.7875], ["O", "1a", 0.7192, 0.2543, 0.3582], ["O", "1a", 0.7412, 0.8335, 0.2858], ["O", "1a", 0.8787, 0.6311, 0.3488], ["O", "1a", 0.9277, 0.5435, 0.6581], ["O", "1a", 0.9626, 0.7913, 0.8459], ["O", "1a", 0.969, 0.8418, 0.1692]], "relaxed_in": "r²SCAN+U (U = 2.4 eV on Ni and 3 eV on W)", "starting_structure": "a calculated one from the Materials Project"}, "values": {"largest_longitudinal_e_C_per_m2": 0.3, "largest_longitudinal_d_pC_per_N": 4.2, "largest_shear_d_pC_per_N": 6.9, "size_of_hydrostatic_d_pC_per_N": 1.1, "largest_longitudinal_g_mV_m_per_N": 48.3, "largest_thickness_coupling_k2_percent": 0.9, "largest_shear_thickness_coupling_k2_percent": 1.5, "largest_clamped_film_e31f_C_per_m2": 0.35, "largest_harvesting_figure_GPa": 1.2, "e_C_per_m2": {"e11": -0.07, "e12": 0.07, "e13": 0.01, "e14": -0.15, "e15": 0.05, "e16": 0.05, "e21": 0.14, "e22": -0.11, "e23": -0.07, "e24": 0.21, "e25": -0.01, "e26": -0.06, "e31": 0.13, "e32": 0.12, "e33": -0.13, "e34": -0.04, "e35": 0.04, "e36": -0.04}, "d_pC_per_N": {"d11": -0.3, "d12": 0.6, "d13": 0.2, "d14": -3.1, "d15": 1.2, "d16": 1.2, "d21": 1.2, "d22": -0.5, "d23": -1.6, "d24": 4.0, "d25": -0.6, "d26": -1.5, "d31": 2.3, "d32": 2.1, "d33": -4.0, "d34": -1.0, "d35": 1.2, "d36": -0.8}}, "ground_state": {"method": "r²SCAN+U", "program": "dft", "energy_above_hull_meV_per_atom": 20, "magnetic_order": "ferrimagnetic", "kind_of_order_is_decided_in_this_method": false}, "notes_on_the_results": {"notes": ["Elastic constants, with the atoms free and no field: C₁₁ = 126, C₁₂ = 20.1, C₁₃ = 45.8, C₂₂ = 121, C₂₃ = 43.5, C₃₃ = 77.8, C₄₄ = 50.1, C₅₅ = 53.7 and C₆₆ = 50.2 GPa, among others.", "The longitudinal e is largest in size along (x, y, z) = (0.15, −0.84, 0.52), at +0.30 C/m². Of that, −0.01 comes from the electrons with the atoms held, and +0.31 from the atoms' shifts.", "A plate's most nearly longitudinal thickness vibration has a coupling k² of up to 0.9%, with the plate's normal along (x, y, z) = (0.25, −0.78, 0.58). Along it, the static permittivity with the cell held is 9.4, and the stiffness against stretching is 123 GPa. A shear thickness vibration's k² is up to 1.5%, with the normal along (x, y, z) = (−0.45, 0.89, −0.06). Its motion is along (x, y, z) = (0.71, 0.34, −0.61), with an e of 0.28 C/m² in size and a stiffness at zero field of 53.7 GPa. The static permittivity along that normal is 10.6.", "In a film that its substrate holds in the plane, the transverse coefficient e₃₁,f, which is the charge on its faces for a stretch in the plane, is up to 0.35 C/m² in size, with the film's normal along (x, y, z) = (−0.61, 0.63, 0.48). With that normal, e₃₁,f is −0.35 C/m² for a stretch along (x, y, z) = (−0.09, −0.65, 0.75), against +0.06 for one across that. Of the −0.35, −0.04 comes from the electrons with the atoms held, and −0.31 from the atoms' shifts, to which the vibration at 202 cm⁻¹ (80% O and 10% P, by kinetic energy) gives −0.19. The harvesting figure e₃₁,f²/ε is up to 1.2 GPa, with the normal along (x, y, z) = (−0.59, 0.65, 0.49), where the film's relative permittivity is 11.6.", "In size, the largest longitudinal d is 4.2 pC/N, along (x, y, z) = (−0.05, 0.09, 0.99). The largest voltage coefficient g of a plate with electrodes on its faces, which is d over the free crystal's permittivity, both along its normal, is 48.3 mV m/N, along (x, y, z) = (0.00, 0.08, 1.00). The largest shear coefficient of any cut is 6.9 pC/N in size, with the field along (x, y, z) = (−0.44, 0.41, 0.80), and the shear in a plane that contains the field. The hydrostatic coefficient, which is the polarisation that an equal pressure on all sides gives, is 1.1 pC/N in size.", "For comparison, the crystal was relaxed again and calculated wholly in PBEsol, with a U of 6.2 eV on Ni and 6.2 eV on W. Its volume there is 0.9% larger. Its gap on the k-mesh is then 1.75 eV. That gives a largest longitudinal e of 0.25 C/m² and d of 3.8 pC/N. That relaxation, and any run in PBEsol with phonons or Berry phases, count in this record's times, but not in its values.", "The remaining notes are on the crystal's structure and ground state.", "The crystal's relaxation began in space group R3 with 34 atoms in the primitive cell, and didn't keep that symmetry."]}, "run_times": {"this_property": ["r²SCAN+U finite-difference Γ-point phonons with their ground state (34 atoms, 60 k-points, spin-polarised): 5.2 h on 16 vCPUs (AMD EPYC).", "r²SCAN+U single point with Berry-phase polarisation, 218 runs (34 atoms, spin-polarised): from 40 s (4×4×4 k-mesh) to 3.7 min (5×5×5 k-mesh) on 16 vCPUs, summing to 6.1 h.", "HSE06 single point (34 atoms, 3×3×3 k-mesh, spin-polarised): 19 min on 16 vCPUs (AMD EPYC).", "HSE06 DFPT permittivity and Born charges with their ground state (34 atoms, 3×3×3 k-mesh, further k-points of its own for the field's response, spin-polarised): 36 min on 32 vCPUs (Intel Xeon).", "PBEsol+U single point, 4 runs (spin-polarised): from 31 s (68 atoms, 12 k-points) to 2.4 min (68 atoms, 60 k-points) on 16 vCPUs (AMD EPYC), summing to 4.5 min.", "PBEsol+U search for the lowest filling of the orbitals (68 atoms, 4 k-points, spin-polarised, light settings): 3.2 min on 16 vCPUs (AMD EPYC).", "PBEsol+U relaxation (68 atoms, 12 k-points, spin-polarised, 11 steps): 93 s on 16 vCPUs (AMD EPYC).", "PBEsol+U single point with band energies, 2 runs (34 atoms, 108 k-points, spin-polarised): 75 s (bands at 46 k-points) and 2.3 min (bands at 121 k-points) on 16 vCPUs (AMD EPYC).", "PBEsol+U DFPT Γ-point phonons, permittivity and Born charges with their ground state (34 atoms, 48 k-points, further k-points of its own for the field's response, spin-polarised): 27 min on 16 vCPUs (AMD EPYC).", "PBEsol+U single point with Berry-phase polarisation, 13 runs (34 atoms, 4×4×4 k-mesh, spin-polarised): 27 to 90 s each on 16 vCPUs, summing to 11 min.", "Together these used 219 vCPU-hours."]}}